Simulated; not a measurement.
{"title": "A matched pair for the selective deposition of Ru: Ru(dmbd)(CO)₃, with no inhibitor, on Cl-terminated Si and on SiOCH", "precursor": "Ru(dmbd)(CO)₃ [tricarbonyl(2,3-dimethylbutadiene)ruthenium]", "co-reactant": "H₂ [hydrogen]", "series": ["Selective deposition: Ru(dmbd)(CO)₃ [tricarbonyl(2,3-dimethylbutadiene)ruthenium], with no inhibitor, on two surfaces. The first is each member in turn, and the second is methylated amorphous SiO₂ (a model of SiOCH), with 2.8 Si–CH₃ and 1.4 OH per nm²"], "method": "Plane-wave PAW DFT, on periodic slabs. Learned potentials quenched any glass and proposed the poses and paths, and r²SCAN+rVV10 refined the lowest, so it gives the structures, bond lengths and charges. The other functionals' energies are single points on those structures, with hybrids only where the slab has a gap. A lower pose or path may exist, and only a few sorts of first reaction were searched.", "known_errors": "Such calculations failed our test of whether they predict a measured selectivity. A kinetic rule, which we fixed beforehand, turned their energies into a call of growth on one surface, on the other, or with no selectivity. It was right for 22 of 50 published cases (44%), where always saying “no selectivity” is right for 25. Of the 25 selective cases it got 6 and had 3 backwards, and it called 9 of the other 25 selective. Where all the functionals agreed it was right for 19 of 38. On 24 further cases it got 11, as does that same guess. This tests the slabs, the energies and that rule together, and says nothing of any one energy's accuracy. The simpler comparisons of rates that are given here weren't tested themselves, and neither they nor the methods' agreement should be read as a forecast of whether or where a film grows. Each surface is one small, ideal patch, which is taken to stay as it is. A rate is that of the most reactive site that was found, however scarce, so a face with few such sites can seem as reactive as one with many. Steps, grain boundaries, dirt, later reactions, the precursor's decomposition in the gas and the growth of nuclei are left out, so a ratio of first steps' rates isn't a film's selectivity. This method's transition states missed our check against measurements: r²SCAN+rVV10 put 18 of 19, mostly of small molecules on silicon and metals, lower against the gas than experiments do, and was off by 0.38 eV on average (76% of their mean size, or 3.7 decades in a rate at 250 °C), and rev-vdW-DF2 by 0.30 eV (59%). A second check judged r²SCAN+rVV10's mean errors by pass marks that we fixed beforehand. Its measurements are mostly of small molecules, and its desorptions mostly of weakly bound ones, near 200 K. The 55 free-energy barriers to desorption from metals were 22% off, mostly too high, which passes, but is no better than guessing one value for all (rev-vdW-DF2 was 30% off, mostly too low, and misses). Without Au and Ag r²SCAN+rVV10's error is 32%, which would miss. The 31 on bare oxides and graphite were 18% off, which passes (rev-vdW-DF2 was 29% off, and misses). The 20 prefactors of desorption were 1.5 decades off, mostly too high, which only just passes, but is no better than guessing one value for all. The 16 free-energy barriers to a first reaction on metals were 26% off, mostly too low, which misses (rev-vdW-DF2 was 26% off, mostly too low, and misses). The 14 free-energy barriers to a layer's decomposition on metals were 51% off, mostly too high, which misses, and is no better than guessing one value for all (rev-vdW-DF2 was 50% off, and misses). The worst was four times too high, in a perfect layer that left its fragments no free site, and 3 more layers gave no value. The 10 chances that a precursor reacts at a collision were 4.2 decades off, too high in 8, which misses, and is no better than guessing one value for all (rev-vdW-DF2 was 4.0 decades off, too high in 8, and misses). About half of those references are our estimates from the dose that saturates a face, whereas the calculation is for its best site. The 12 chances that H₂ or CH₄ reacts at a collision with a metal were 1.6 decades off, too high in 12, which passes (rev-vdW-DF2 was 1.0 decades off, too high in 10, and passes). The 43 full layers' densities were 27% off, which misses. On metals the outcome was right for 42 of 43 molecules that react on heating, and 18 of 27 that leave whole, which misses. Another 5 of its slowest cases hadn't ended. No rate was checked for a precursor of Mo, Ru or Hf, on a native oxide, or for any precursor on a layer. The SiOCH slab may not be in its lowest form. ", "definitions": "Energies are electronic ones, in eV, with no zero-point term. A binding energy, a top and a reaction energy count from the surface and the molecule apart, and are negative where they lie lower. A reaction's top is its highest saddle, or what stands in for one, and its products may lie higher still. Its barrier is that top above the whole molecule's bound state, as it's given. No barrier was searched between that state and the gas or a path's start, so the desorption barrier is taken as the binding's size. A reaction's values are those of the site where its path was followed, and its product may lie lower at another. A table of the fastest reaction's rates takes each method's own fastest at each temperature. A star marks what is bound to the surface, and ·H a molecule or ligand that has taken up a hydrogen.", "rates": {"about": "Rates are by transition-state theory, from each named method's energies on r²SCAN+rVV10's structures, with a value for each temperature. The spread is the range of the methods' logarithms. rev-vdW-DF2 and optB88-vdW are close kin, so their agreement shows little. Gases are ideal, with their translation, rigid rotation, symmetry number and spin. Calculated vibrations are r²SCAN+rVV10's harmonic ones, of the whole molecule and of the surface's light atoms that it engages. A small imaginary one counts as real, and any under 50 cm⁻¹ is raised to that. Estimated vibrations come from a rule of ours, which turns a gas's rigid motions into soft vibrations and is fitted to calculated ones, so their prefactors are only typical ones. On 919 calculated states, most of them outside that fit, it misses the free energy's thermal part by 12% on average (about 13-fold in a rate at 280 °C), and by far more with bulky ligands, so it's shifted to match a like calculated state where there is one. Where H₂ meets a precursor's fragment, the estimate for a top or an added product is instead the median of the like calculated ones, which misses those by 7% on average. Every site is taken to cover 0.2 nm², to match the calculated one, to ignore its neighbours and to trap each molecule that strikes it while it's empty. Desorption follows from that by detailed balance. “At once” marks a constant over kT/h, about 10¹³ s⁻¹, where this theory fails and no spread is given. A reaction's rate is how fast an unreacted site is converted for good, if that were its only reaction. A product can fall back until its by-product leaves, or until a further step uses it up, which is assumed to take a second. Only the time that a site spends unreacted is counted, so a rate can exceed that step's. The rate includes the wait for a molecule, so it can't exceed the collisions, and methods that all reach that limit may still differ on the barrier. Tunnelling, other conformers and a weakly bound molecule's free gliding are left out, so the spread isn't the whole error. These are single steps on an ideal face, and not rates of growth.", "celsius": [150, 250, 350], "pressures_Pa": {"precursor": 10, "co-reactant": 100}}, "surfaces": {"Cl-terminated Si": {"is": "Si(100)-(2×1), with one Cl on each dimer atom", "slab's_band_edges_from_the_vacuum_eV": {"r²SCAN+rVV10": {"highest_filled": -6.22, "lowest_empty": -4.71}, "HSE06-D3(BJ)": {"highest_filled": -6.55, "lowest_empty": -4.6}}}, "SiOCH": {"is": "methylated amorphous SiO₂ (a model of SiOCH), with 2.8 Si–CH₃ and 1.4 OH per nm²", "note": "This is one patch of 1.5 nm² of one glass, whose sites differ from each other and from other patches'. It has strained small rings, and hollows about 5 Å deep. Its methyls are all on top, where a real low-k film also has them inside, and often pores.", "slab's_band_edges_from_the_vacuum_eV": {"r²SCAN+rVV10": {"highest_filled": -7.73, "lowest_empty": -1.43}, "HSE06-D3(BJ)": {"highest_filled": -8.57, "lowest_empty": -1.24}}}}, "precursor_on_the_clean_surfaces": {"Cl-terminated Si": {"cell": "1.18 nm², 80 atoms before the gas, 2×2 k-points and 540 eV", "whole_molecule": {"held_by": "no bond or hydrogen bond, going by distances", "shortest_distances_Å": {"its H to the face's Cl": 2.89}, "binding_energy_eV": {"r²SCAN+rVV10": -0.53, "rev-vdW-DF2": -0.47, "optB88-vdW": -0.69, "HSE06-D3(BJ)": -0.56, "spread": "0.22 eV (42%)"}, "vibrations": "calculated", "desorption": {"log10_rate_constant_per_second": {"r²SCAN+rVV10": [12.7, "at once", "at once"], "rev-vdW-DF2": ["at once", "at once", "at once"], "optB88-vdW": [10.8, 12.2, 13.1], "HSE06-D3(BJ)": [12.4, "at once", "at once"]}}}, "fastest_reaction_by_r²SCAN+rVV10_at_250_C": {"equation": "Ru(dmbd)(CO)₃ → Ru(dmbd)(CO)₂* + CO", "doubts": ["Some of these results are doubtful; see the notes after them."], "sort": "loss of its CO to the gas", "lengths_at_its_top_Å": {"Ru–C, parting": 3.24, "Ru–Cl, forming": 2.98}, "barrier_eV": {"r²SCAN+rVV10": 1.84, "rev-vdW-DF2": 1.82, "optB88-vdW": 1.72, "HSE06-D3(BJ)": 1.8, "spread": "0.12 eV (7%)"}, "top_eV": {"r²SCAN+rVV10": 1.31, "rev-vdW-DF2": 1.35, "optB88-vdW": 1.03, "HSE06-D3(BJ)": 1.24, "spread": "0.32 eV (24%)"}, "reaction_energy_with_the_by_product_in_the_gas_eV": {"r²SCAN+rVV10": 1.31, "rev-vdW-DF2": 1.32, "optB88-vdW": 1.07, "HSE06-D3(BJ)": 1.21, "spread": "0.25 eV (19%)"}, "desorption_barrier_of_the_by_product_eV": {"r²SCAN+rVV10": 0.17, "rev-vdW-DF2": 0.16, "optB88-vdW": 0.23, "HSE06-D3(BJ)": 0.18, "spread": "0.07 eV (41%)"}, "vibrations": "calculated", "log10_prefactor_per_second_at_250_C": 14.1, "notes_on_the_results": {"doubts": ["Its saddle is very loose, or another motion's."]}}, "log10_rate_of_the_fastest_reaction_per_site_per_second": {"r²SCAN+rVV10": [-16.2, -13.1, -10.9], "rev-vdW-DF2": [-16.6, -13.4, -11.2], "optB88-vdW": [-12.9, -10.4, -8.7], "HSE06-D3(BJ)": [-15.3, -12.4, -10.3], "spread": [3.7, 3.0, 2.5]}}, "SiOCH": {"cell": "1.45 nm², 109 atoms before the gas, 1×1 k-points and 540 eV", "whole_molecule": {"held_by": "1 hydrogen bond between its O and the face's H", "shortest_distances_Å": {"its O to the face's H": 2.14}, "bader_charge_of_the_bound_molecule_e": 0.0, "binding_energy_eV": {"r²SCAN+rVV10": -0.69, "rev-vdW-DF2": -0.59, "optB88-vdW": -0.89, "HSE06-D3(BJ)": -0.77, "ωB97M-V": -0.72, "spread": "0.30 eV (43%)"}, "vibrations": "calculated", "desorption": {"log10_rate_constant_per_second": {"r²SCAN+rVV10": [11.8, "at once", "at once"], "rev-vdW-DF2": [12.9, "at once", "at once"], "optB88-vdW": [9.3, 11.1, 12.3], "HSE06-D3(BJ)": [10.8, 12.3, "at once"], "ωB97M-V": [11.3, 12.7, "at once"], "spread": [3.6, null, null]}}}, "fastest_reaction_by_r²SCAN+rVV10_at_250_C": {"equation": "O–H* + Ru(dmbd)(CO)₃ → O–Ru(CO)₃(dmbd·H)*", "doubts": ["Some of these results are doubtful; see the notes after them."], "sort": "addition of the face's O–H to its dmbd ligand and its Ru", "lengths_at_its_top_Å": {"O–H, parting": 1.56, "H–C, forming": 1.22, "Ru–O, forming": 2.97}, "bader_charge_of_the_gas's_atoms_at_its_end_e": 0.7, "barrier_eV": {"r²SCAN+rVV10": 1.22, "rev-vdW-DF2": 1.19, "optB88-vdW": 1.19, "HSE06-D3(BJ)": 1.28, "ωB97M-V": 1.23, "spread": "0.09 eV (7%)"}, "top_eV": {"r²SCAN+rVV10": 0.53, "rev-vdW-DF2": 0.6, "optB88-vdW": 0.3, "HSE06-D3(BJ)": 0.51, "ωB97M-V": 0.5, "spread": "0.30 eV (57%)"}, "reaction_energy_eV": {"r²SCAN+rVV10": -0.7, "rev-vdW-DF2": -0.55, "optB88-vdW": -0.91, "HSE06-D3(BJ)": -0.66, "ωB97M-V": -0.73, "spread": "0.36 eV (51%)"}, "vibrations": "calculated", "log10_prefactor_per_second_at_250_C": 12.1, "notes_on_the_results": {"doubts": ["By r²SCAN+rVV10 at 250 °C its product mostly falls back, so its rate rests on the assumed further step, and would be higher if that is quicker.", "A path with a saddle 0.34 eV lower was passed over, for its poorer product or its other stages."]}}, "log10_rate_of_the_fastest_reaction_per_site_per_second": {"r²SCAN+rVV10": [-9.1, -9.5, -9.6], "rev-vdW-DF2": [-10.1, -10.9, -9.9], "optB88-vdW": [-6.3, -7.4, -7.6], "HSE06-D3(BJ)": [-9.0, -9.9, -9.7], "ωB97M-V": [-8.7, -9.1, -9.5], "spread": [3.8, 3.5, 2.3]}, "other_reactions": [{"equation": "Ru(dmbd)(CO)₃ → Ru(dmbd)(CO)₂* + CO", "r²SCAN+rVV10": {"top_eV": 0.94, "reaction_energy_with_the_by_product_in_the_gas_eV": 1.06}}]}}, "co_reactant_on_what_the_precursor_leaves_at_250_C": {"SiOCH": {"the_fragment": "It's the product of O–H* + Ru(dmbd)(CO)₃ → O–Ru(CO)₃(dmbd·H)*. The fragment is taken as given. By r²SCAN+rVV10 at 250 °C and 10 Pa it forms at 10^-7.8 s⁻¹ for each site, and falls back at 10^1.6 s⁻¹. ·H₂ marks a ligand that has taken up two hydrogens. An atom that is called the face's may be the fragment's.", "cell": "1.45 nm², 132 atoms before the gas, 1×1 k-points and 540 eV", "whole_molecule": {"held_by": "no bond or hydrogen bond, going by distances", "shortest_distances_Å": {"its H to the face's O": 2.68}, "bader_charge_of_the_bound_molecule_e": 0.0, "binding_energy_eV": {"r²SCAN+rVV10": -0.07, "rev-vdW-DF2": -0.08, "optB88-vdW": -0.1, "HSE06-D3(BJ)": -0.08, "ωB97M-V": -0.08, "spread": "0.03 eV"}, "vibrations": "calculated", "desorption": {"log10_prefactor_per_second_at_250_C": 12.6, "log10_rate_constant_per_second": {"r²SCAN+rVV10": [12.8, 12.8, 12.7], "rev-vdW-DF2": [12.7, 12.7, 12.7], "optB88-vdW": [12.4, 12.5, 12.5], "HSE06-D3(BJ)": [12.7, 12.7, 12.6], "ωB97M-V": [12.7, 12.7, 12.7], "spread": [0.4, 0.3, 0.2]}}}, "fastest_reaction_by_r²SCAN+rVV10_at_250_C": {"equation": "Ru(CO)₃(dmbd·H)* + H₂ → RuH(CO)₃* + dmbd·H₂", "doubts": ["Some of these results are doubtful; see the notes after them."], "sort": "transfer of its hydrogen to the fragment's dmbd·H", "lengths_at_its_top_Å": {"H–H, parting": 1.06, "H–C, forming": 1.55, "Ru–H, forming": 1.7}, "barrier_eV": {"r²SCAN+rVV10": 1.05, "rev-vdW-DF2": 1.06, "optB88-vdW": 1.09, "HSE06-D3(BJ)": 0.91, "ωB97M-V": 1.07, "spread": "0.18 eV (17%)"}, "top_eV": {"r²SCAN+rVV10": 0.98, "rev-vdW-DF2": 0.98, "optB88-vdW": 0.98, "HSE06-D3(BJ)": 0.82, "ωB97M-V": 0.99, "spread": "0.17 eV (17%)"}, "reaction_energy_with_the_by_product_in_the_gas_eV": {"r²SCAN+rVV10": 0.89, "rev-vdW-DF2": 0.85, "optB88-vdW": 1.04, "HSE06-D3(BJ)": 0.66, "ωB97M-V": 0.86, "spread": "0.38 eV (43%)"}, "the_same_with_the_product_settled_to_a_lower_form_which_the_rates_do_not_use_eV": {"r²SCAN+rVV10": 0.75, "rev-vdW-DF2": 0.75, "optB88-vdW": 0.87, "HSE06-D3(BJ)": 0.5, "ωB97M-V": 0.71, "spread": "0.37 eV (49%)"}, "desorption_barrier_of_the_by_product_eV": {"r²SCAN+rVV10": 0.79, "rev-vdW-DF2": 0.71, "optB88-vdW": 0.96, "HSE06-D3(BJ)": 0.74, "ωB97M-V": 0.87, "spread": "0.25 eV (32%)"}, "vibrations": "calculated", "log10_prefactor_per_second_at_250_C": 11.5, "notes_on_the_results": {"doubts": ["A stretch of its way has no located saddle, and a higher one may lie there."]}}, "log10_rate_of_the_fastest_reaction_per_site_per_second": {"r²SCAN+rVV10": [-7.3, -4.9, -3.1], "rev-vdW-DF2": [-7.3, -4.8, -2.8], "optB88-vdW": [-6.9, -4.2, -2.4], "HSE06-D3(BJ)": [-5.4, -3.5, -2.1], "ωB97M-V": [-5.7, -3.1, -1.3], "spread": [1.9, 1.8, 1.8]}, "other_reactions": [{"equation": "Ru(CO)₃(dmbd·H)* + H₂ → RuH(CO)₃(dmbd·H)* + H*, with that H on an atom that held the fragment", "r²SCAN+rVV10": {"top_eV": 1.14, "reaction_energy_eV": 0.38}, "notes_on_the_results": {"doubts": ["At 250 °C its product mostly falls back."]}}, {"equation": "Ru(CO)₃(dmbd·H)* + H₂ → Ru(CO)₂(dmbd·H)(H₂)* + CO", "doubts": ["Some of these results are doubtful; see the notes after them."], "r²SCAN+rVV10": {"top_eV": 1.34, "reaction_energy_with_the_by_product_in_the_gas_eV": 1.06}, "notes_on_the_results": {"doubts": ["Its saddle is very loose, or another motion's."]}}]}}, "comparison": {"about": "These are calculated steps on ideal slabs, and no forecast of whether or where a film grows, even where the methods agree. A rule that we built on such steps called 22 of 50 published cases of selective deposition rightly (44%), where always saying “no selectivity” gets 25. What follows comes from the same states as the rates above. The precursor's uptake is how often an empty site gains it for at least a second. Where the bound molecule stays that long, every collision is assumed to count, less any that a calculated saddle before that state turns back. Otherwise it's the collisions times the chance of its likeliest reaction that leaves its central atom there. It has a range where a product can fall back or carry that atom off, or where the whole molecule, if it ignored its neighbours, would fill most sites but leaves within a second, as the further step that uses that state up takes a second or no time. Where r²SCAN+rVV10 has a by-product leave within that second, its calculated exit is the further step, and gives no range.", "log10_of_the_precursor's_uptake_on_Cl-terminated Si_over_that_on_SiOCH": {"r²SCAN+rVV10": [-7.1, "-5.2 to -3.6", "-3.9 to -1.3"], "rev-vdW-DF2": [-6.5, "-5.0 to -2.5", "-3.7 to -1.3"], "optB88-vdW": [-6.6, "-4.8 to -3.0", "-3.6 to -1.1"], "HSE06-D3(BJ)": [-6.3, "-4.7 to -2.5", "-3.5 to -0.6"], "spread": [0.8, 1.1, 0.7]}, "at_250_C": "By r²SCAN+rVV10, on Cl-terminated Si the precursor is taken up by reacting (Ru(dmbd)(CO)₃ → Ru(dmbd)(CO)₂* + CO), at under 10^-10 s⁻¹. On Cl-terminated Si that reaction may have an easier way than the one that is given, so the rate may be too low. On SiOCH the precursor is taken up by reacting (O–H* + Ru(dmbd)(CO)₃ → O–Ru(CO)₃(dmbd·H)*), at about 10^-9 s⁻¹, or at about 10^-8 s⁻¹ if that product, which can fall back, is used up at once. On SiOCH that reaction may have an easier way than the one that is given, so the rate may be too low. Its calculated uptake is at least tenfold faster on SiOCH by all 4 methods. It's under 10^-4 s⁻¹ on both by all 4 methods."}}